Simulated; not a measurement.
{"formula": "Y6In2N", "space_group": "Fm-3m", "property": "optical response and colour of a metal", "method": {"name": "r²SCAN", "program": "dft", "known_error": "In our tests on 21 metals, its reflectance near 633 nm missed the measured one by 4 percentage points in the median, but by 19 to 28 in copper, TiN and AuAl₂, and in an earlier test by 38 in VN."}, "notes": ["The spectrum is that of independent particles, without local fields or spin–orbit coupling. The free electrons' damping isn't calculated, but taken as 0.1 eV. The transitions between bands are smeared by 0.1 eV, and their lifetimes, which would smooth peaks and dips, are left out.", "A reflectance is a flat surface's at normal incidence, and the colour is that of its mirror reflection in daylight. They and ε are means over polarisations. The film is free-standing and has that mean ε, and the sunlight is AM1.5G. The sphere is far smaller than the wavelength, and a value for a range is a mean over photon energy.", "These are the figures of the magnetic order that is given, and can change much with that order. The plasma energy and colour can be far off if the moments are false.", "The lowest plasmon is taken as the first energy at which ε₁ rises through zero with an ε₂ under 2, or under 5 if that zero is sharp. The strongest peak of energy loss can lie far higher. Over 8 eV ε₁ often grazes zero, so the plasmon can be many eV wide, and another zero could have counted. Its energy hasn't been tested against measurement."], "caution": "The crystal's structure or ground state is in some doubt; see the notes after the results.", "values": {"unscreened_plasma_energy_of_free_electrons_eV": 2.49, "lowest_plasmon_eV": 12.78, "interband_onset_eV": null, "reflectance_percent": {"450 nm": 49, "550 nm": 48, "633 nm": 57, "650 nm": 58}, "permittivity_at_633_nm": {"ε1": -4.9, "ε2": 17}, "interband_ε2": {"0.5 eV": 51, "0.75 eV": 49, "1 eV": 8.2, "1.25 eV": 21, "1.5 eV": 29, "2 eV": 16, "3 eV": 7.0, "5 eV": 11}, "plasmonic_quality_−ε1/ε2_at_633_nm": 0.28, "colour_CIELAB": {"L*": 76, "a*": 7, "b*": 2, "C*": 7}, "sunlight_absorbed_by_an_opaque_piece_percent": 47, "daylight_through_a_10_nm_film_percent": 34, "absorption_of_a_small_sphere_in_water_um2_per_um3": {"400 to 700 nm": 23, "700 to 1350 nm": 5.7}, "mean_interband_ε2_from_800_to_2500_nm": 30}, "structure": {"cell": {"a": 9.72}, "sites": [["Y", "24e", 0.244, 0, 0], ["In", "8c", 0.25, 0.25, 0.25], ["N", "4a", 0, 0, 0]], "relaxed_in": "r²SCAN", "starting_structure": "a calculated one from the Alexandria database"}, "ground_state": {"method": "r²SCAN", "program": "dft", "energy_above_hull_meV_per_atom": 61, "magnetic_order": "ferromagnetic", "kind_of_order_is_decided_in_this_method": false}, "notes_on_the_results": {"notes": ["The mean ε₁ first rises through zero at 0.31 eV, but with an ε₂ of 48 that is too damped to count as a plasmon. The lowest zero that is sharp, or has little loss, is the plasmon at 12.78 eV.", "Up to 8 eV, the mean ε₂ of the transitions between bands has local peaks of 60 at 0.6 eV, 29 at 1.5 eV and 11 at 5.0 eV. It is already over 1 at 0.3 eV, the lowest energy that is looked at, so no onset is given. A clear window, in which it stays under 1 just above the plasmon, is looked for only where the plasmon lies under 5 eV.", "Between 0.5 and 5 eV, a small sphere of it in water absorbs with its most prominent peak at 3.07 eV, where its cross-section for each volume is 45 μm² per μm³ and ε is −1.5 + 6.6i. The sphere's plasmon needs ε₁ near −3.5 and a small ε₂.", "The remaining notes are on the crystal's structure and ground state.", "DFT often gives a metal weak moments that the real one lacks, so this one's may not be real."]}, "run_times": {"this_property": ["r²SCAN single point with independent-particle optics (9 atoms, 7×7×7 k-mesh, 94 empty bands, spin-polarised): 14 min on 4 vCPUs (AMD EPYC)."]}}